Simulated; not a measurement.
{"formula": "EuPS3", "space_group": "P2_1/c", "property": "Mössbauer parameters", "of": {"nucleus": "151Eu"}, "method": {"name": "r²SCAN", "program": "dft", "known_error": "In our tests its isomer shifts missed 26 measured ones by 1.3 mm/s on average, of a range of 14."}, "notes": ["The parameters are for atoms at rest. Velocities are for the γ ray of 21.54 keV. The coupling is eQVzz, for the ground level's tabulated quadrupole moment Q of +903 mb (Stone, IAEA, INDC(NDS)-0833, 2021).", "The isomer shift is against EuF₃, from the density at the nucleus by a straight line that is fitted to the measured shifts of 26 sites. It spreads the shifts of Eu(II) about half as widely again as they are measured. For Eu(III) it has held only in oxides and a fluoride. Beside Cl and Br, r²SCAN left that ion partly divalent, and its shift 4 mm/s too low. We haven't compared this nucleus's calculated couplings with measured ones.", "Spin–orbit coupling is left out, which can move the gradients at and beside Eu. In our tests it moved some heavy elements' by next to nothing, and Bi's in Bi₂Se₃ by over half.", "The gradients are those of the magnetic state, whose order, uneven filling of the orbitals or slight distortion can give a site a gradient or an asymmetry that the structure's symmetry forbids.", "The remaining notes are on the crystal's structure and ground state.", "r²SCAN can make the volume of a compound of divalent Eu 5% too small.", "r²SCAN puts europium's filled 4f states too high, so the real gap may be much wider than r²SCAN's.", "r²SCAN can choose the wrong magnetic order, or give one to a crystal that really has none."], "structure": {"cell": {"a": 6.634, "b": 7.555, "c": 11.288, "beta": 124.29}, "sites": [["Eu", "4e", 0.2073, 0.1163, 0.2494], ["P", "4e", 0.132, 0.6071, 0.0661], ["S", "4e", 0.0856, 0.1989, 0.9397], ["S", "4e", 0.2812, 0.6874, 0.9599], ["S", "4e", 0.369, 0.4995, 0.2609]], "relaxed_in": "r²SCAN", "starting_structure": "a measured one from the Crystallography Open Database"}, "values": {"sites": {"Eu": {"isomer_shift_mm_per_s": -13.4, "quadrupole_coupling_mm_per_s": -5.3, "Vzz_1e21_V_per_m2": -4.21, "asymmetry": 0.55, "Vzz_axis": "at 47° to its shortest bond (to S)"}}}, "ground_state": {"method": "r²SCAN", "program": "dft", "energy_above_hull_meV_per_atom": 0, "magnetic_order": "ferromagnetic"}, "notes_on_the_results": {"notes": ["No hyperfine field is given, since in our tests at Eu and Gd its contact part was 3 to 8 times the whole measured field."]}, "run_times": {"this_property": ["r²SCAN single point with electric field gradients (20 atoms, 90 k-points, spin-polarised): 56 s on 16 vCPUs (AMD EPYC)."]}}